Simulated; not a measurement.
{"property": "core-level binding energies and their shifts (XPS)", "surface": "bare Ru(0001)", "species": "SiH2(NHtBu)2 (bis(tert-butylamino)silane), after a reaction on the surface. It is split into C8H21N2Si (bonded to the surface's Ru) and H (bonded to the surface's Ru). Within the adsorbate 1 Si–H bond opened.", "structure_from": "r²SCAN+rVV10 in our DFT code relaxed it, after a search with a learned potential. That search was for the whole adsorbate and met this product on the way, so other products may lie lower, and the barrier to it wasn't calculated. In that functional it lies at -4.34 eV from the clean slab and the free adsorbate.", "series": ["Core levels of the products of the adsorption of the disubstituted silanes, SiH2X2, on bare Ru(0001), changing the group X", "Core levels of the products of the adsorption of SiH2(NHtBu)2 on the close-packed faces of bare metals, changing the metal", "Core levels of the products of the adsorption of SiH2(NHtBu)2 on the metals, nitrides and oxides that meet in selective deposition, changing the surface", "Core levels of the products of the adsorption of SiH2(NHtBu)2 on Ru(0001), changing how the surface is ended"], "slab": "The slab was cut from the bulk crystal, with 4 atomic layers. The lowest 2 are held at the bulk's places. Its pattern was then repeated in a wider cell. Here its cell has 100 Ru, Si, 22 H, 8 C and 2 N in all, on 1.57 nm², which makes 0.63 of the added species per nm².", "definition": "A binding energy is the energy that takes one electron out of that atom's core shell, with the other electrons relaxed and the nuclei held, as in the main line of an X-ray photoelectron spectrum (XPS). It counts from the Fermi level. For a shift from a gas, the clean face's work function is added. A shift is this line less the other, so that a positive one is a higher binding energy. Its initial-state part is the change in the depth of the shell's Kohn–Sham level without a hole, and its final-state part is the rest, which is negative where the hole is better screened. Satellites, multiplets and vibrations are left out.", "method": "Plane-wave PAW DFT in VASP 6.6.1, in r²SCAN, RPBE and PBEsol, all on that one structure, with a cutoff of 450 eV, real-space projectors, Gaussian smearing of 0.15 eV, a shifted 3×3 mesh, and the Coulomb kernel cut off across the vacuum. The PAW files are Ru, Si_GW, H, C and N_GW. Each energy is the difference of two self-consistent total energies, with and without the hole (ΔSCF). The hole is spherical and has no spin, and the rest of the core is frozen. The runs have no spin. The electron goes to the Fermi level. Our own classical correction, for a charge and its mirror image with the calculated dipole, takes out the repulsion of the hole's periodic images. Charges are Bader's, from critic2, and count the hole's own. They're only a rough guide to a shift, since a hole makes its atom's basin swell, and the border between two atoms of one element moves easily. So a species' gain of Bader electrons overstates what the hole draws from the slab, most of all where its atom is bonded to the surface. A bond here is a distance within about 0.4 Å of the sum of two covalent radii. For H that is 0.3 Å, but one of the species' that bridges to the surface stays bonded until it's about a fifth further off than in the free molecule.", "scale": "The calculation gives only differences, so each functional is made to match one measured line of each element, which no shift depends on: Si 2p3/2 at 107.1 eV in SiH4 gas (our estimate from the 107.3 eV that Ozaki et al., 2016 give for Si 2p, which we take for the doublet's centre); N 1s at 405.52 eV in NH3 gas (as given by Jana and Herbert, 2023); C 1s at 290.84 eV in CH4 gas (as given by Wang and Chong, 2025); Ru 3d5/2 at 280 eV from the Fermi level in ruthenium (as given by the X-Ray Data Booklet).", "known_errors": "Our lab check was on faces of metals, clean and with atoms or small molecules. r²SCAN missed 19 measured shifts of the substrate's own top atoms by 0.07 eV on average, or 20% of their mean size (RPBE by 0.06 eV and PBEsol by 0.06 eV), and by 0.1 at most, and had the right sign in 15 of the 15 of 0.2 eV or more. It missed 34 binding energies by 0.20 eV on average, or 0.05% (RPBE by 0.26 eV and PBEsol by 0.27 eV), and by 0.7 at most. In a change of those from one species or surface to another it missed by 0.29 eV, or 23% of the changes' mean size. That met our own marks. It had no case like this one, with such a species on this sort of substrate, so these values' errors may be larger. On the molecules by which we chose the PAW files, r²SCAN's shifts differed on average from those of all-electron PySCF, whose whole core relaxes, by 0.18 eV for Si (7%; 6 molecules; 0.11 eV in the final-state part alone), 0.04 eV for N (1%; 8 molecules; 0.02 eV in the final-state part alone), 0.05 eV for C (1%; 10 molecules; 0.03 eV in the final-state part alone) and 0.34 eV for Ru (5%; 3 molecules; 0.07 eV in the final-state part alone). In tests on Al, Cu or Ru, a line moved by 0.02 eV on average and 0.07 at most with the holes twice as far apart, at the same coverage (6 holes, in PBEsol); by 0.01 eV on average and 0.02 at most with a finer k-mesh (6 holes, in PBEsol); by 0.04 eV on average and 0.14 at most with a cutoff of 600 eV and exact projectors (6 holes, in r²SCAN). At the top of a tall species the holes' distance moved one by 0.11 eV. No thicker slab of a metal was tested. No shift of a surface species from a free molecule was checked against measurements, and such a one also has the error of the face's vacuum level. The lines are for this coverage, and include the field of the species in the other cells. In three PBEsol tests outside metals, a quarter of the coverage moved a line by 0.14 to 0.37 eV, or 14 to 27% of the species' change to the vacuum level. A line also depends on its structure: bonds 0.02 Å shorter moved one molecule's Hf 4f by 0.22 eV.", "substrate": {"about": "Its own lines are of a hole in a supercell of 96 atoms of the bulk crystal, at the slab's calculated lattice. The scales' crystals have lattices of their own, so even a pure metal's line can differ a little from the one that sets its scale.", "binding_energy_eV": {"Ru 3d5/2": {"r²SCAN": 279.99, "RPBE": 280.0, "PBEsol": 279.99}}, "clean_face's_work_function_eV": {"r²SCAN": 5.05, "RPBE": 4.87, "PBEsol": 5.17}, "work_function_with_the_species_in_r²SCAN_eV": 4.01}, "lines": [{"line": "Si 2p3/2", "atom": "Si1", "which_is": "Si in C8H21N2Si, bonded to 2 N and H, and to 2 Ru of the surface", "atoms_like_it_with_itself": 1, "bond_lengths_ang": {"N": [1.73, 1.82], "H": [1.79], "surface Ru": [2.35, 2.39]}, "height_over_the_clean_face's_outermost_heavy_atom_ang": 1.9, "binding_energy_eV": {"r²SCAN": 100.18, "RPBE": 100.19, "PBEsol": 100.2}, "shifts": [{"from": "free SiH2(NHtBu)2's Si bonded to 2 H and 2 N", "eV": {"r²SCAN": -1.05, "RPBE": -1.11, "PBEsol": -0.84}, "initial-state_part_in_r²SCAN_eV": 1.94, "final-state_part_in_r²SCAN_eV": -2.99}], "in_r²SCAN": {"bader_charge_without_and_with_the_hole_e": [2.13, 1.37], "species'_gain_of_bader_electrons_with_the_hole": 1.27, "correction_for_the_hole's_images_already_included_eV": 0.0}}, {"line": "N 1s", "atom": "N2", "which_is": "N in C8H21N2Si, bonded to H, C and Si, and to Ru of the surface", "atoms_like_it_with_itself": 1, "bond_lengths_ang": {"H": [1.02], "C": [1.51], "Si": [1.82], "surface Ru": [2.25]}, "height_over_the_clean_face's_outermost_heavy_atom_ang": 2.3, "binding_energy_eV": {"r²SCAN": 398.48, "RPBE": 398.51, "PBEsol": 398.58}, "shifts": [{"from": "free SiH2(NHtBu)2's N bonded to H, C and Si", "eV": {"r²SCAN": -0.03, "RPBE": -0.11, "PBEsol": 0.09}, "initial-state_part_in_r²SCAN_eV": 2.66, "final-state_part_in_r²SCAN_eV": -2.69}], "in_r²SCAN": {"bader_charge_without_and_with_the_hole_e": [-1.44, -1.35], "species'_gain_of_bader_electrons_with_the_hole": 0.71, "correction_for_the_hole's_images_already_included_eV": -0.01}}, {"line": "C 1s", "atom": "C3", "which_is": "C in C8H21N2Si, bonded to N and 3 C", "atoms_like_it_with_itself": 1, "bond_lengths_ang": {"N": [1.48], "C": [1.53, 1.53, 1.53]}, "height_over_the_clean_face's_outermost_heavy_atom_ang": 4.3, "doubt": "The hole draws much of an electron from the slab, although it lies over 4 Å above the surface. That state may be weak in a spectrum, whose main line would then lie higher.", "binding_energy_eV": {"r²SCAN": 286.01, "RPBE": 286.03, "PBEsol": 286.03}, "shifts": [{"from": "free SiH2(NHtBu)2's C bonded to N and 3 C", "eV": {"r²SCAN": -0.35, "RPBE": -0.44, "PBEsol": -0.3}, "initial-state_part_in_r²SCAN_eV": 1.18, "final-state_part_in_r²SCAN_eV": -1.53}], "in_r²SCAN": {"bader_charge_without_and_with_the_hole_e": [0.43, -0.68], "species'_gain_of_bader_electrons_with_the_hole": 0.51, "correction_for_the_hole's_images_already_included_eV": -0.13}}, {"line": "C 1s", "atom": "C4", "which_is": "C in C8H21N2Si, bonded to N and 3 C", "atoms_like_it_with_itself": 1, "bond_lengths_ang": {"N": [1.51], "C": [1.52, 1.52, 1.53]}, "height_over_the_clean_face's_outermost_heavy_atom_ang": 3.3, "binding_energy_eV": {"r²SCAN": 286.05, "RPBE": 286.03, "PBEsol": 286.06}, "shifts": [{"from": "free SiH2(NHtBu)2's C bonded to N and 3 C", "eV": {"r²SCAN": -0.31, "RPBE": -0.43, "PBEsol": -0.27}, "initial-state_part_in_r²SCAN_eV": 1.69, "final-state_part_in_r²SCAN_eV": -2.0}], "in_r²SCAN": {"bader_charge_without_and_with_the_hole_e": [0.35, -0.72], "species'_gain_of_bader_electrons_with_the_hole": 0.57, "correction_for_the_hole's_images_already_included_eV": -0.04}}, {"line": "N 1s", "atom": "N5", "which_is": "N in C8H21N2Si, bonded to H, C and Si", "atoms_like_it_with_itself": 1, "bond_lengths_ang": {"H": [1.02], "C": [1.48], "Si": [1.73]}, "height_over_the_clean_face's_outermost_heavy_atom_ang": 3.4, "binding_energy_eV": {"r²SCAN": 397.85, "RPBE": 397.87, "PBEsol": 397.91}, "shifts": [{"from": "free SiH2(NHtBu)2's N bonded to H, C and Si", "eV": {"r²SCAN": -0.66, "RPBE": -0.75, "PBEsol": -0.58}, "initial-state_part_in_r²SCAN_eV": 1.46, "final-state_part_in_r²SCAN_eV": -2.12}], "in_r²SCAN": {"bader_charge_without_and_with_the_hole_e": [-1.57, -1.39], "species'_gain_of_bader_electrons_with_the_hole": 0.69, "correction_for_the_hole's_images_already_included_eV": -0.05}}, {"line": "C 1s", "atom": "C6", "which_is": "C in C8H21N2Si, bonded to 3 H and C", "atoms_like_it_with_itself": 3, "bond_lengths_ang": {"H": [1.09, 1.09, 1.09], "C": [1.53]}, "height_over_the_clean_face's_outermost_heavy_atom_ang": 4.2, "doubt": "The hole draws much of an electron from the slab, although it lies over 4 Å above the surface. That state may be weak in a spectrum, whose main line would then lie higher.", "binding_energy_eV": {"r²SCAN": 284.69, "RPBE": 284.74, "PBEsol": 284.63}, "shifts": [{"from": "free SiH2(NHtBu)2's C bonded to 3 H and C", "eV": {"r²SCAN": -0.43, "RPBE": -0.51, "PBEsol": -0.38}, "initial-state_part_in_r²SCAN_eV": 1.09, "final-state_part_in_r²SCAN_eV": -1.52}], "in_r²SCAN": {"bader_charge_without_and_with_the_hole_e": [0.06, -1.12], "species'_gain_of_bader_electrons_with_the_hole": 0.47, "range_of_the_like_atoms'_initial-state_shifts_from_this_one_eV": [-0.16, 0.02], "correction_for_the_hole's_images_already_included_eV": -0.13}}, {"line": "C 1s", "atom": "C7", "which_is": "C in C8H21N2Si, bonded to 3 H and C", "atoms_like_it_with_itself": 3, "bond_lengths_ang": {"H": [1.09, 1.09, 1.1], "C": [1.52]}, "height_over_the_clean_face's_outermost_heavy_atom_ang": 3.3, "binding_energy_eV": {"r²SCAN": 284.44, "RPBE": 284.45, "PBEsol": 284.35}, "shifts": [{"from": "free SiH2(NHtBu)2's C bonded to 3 H and C", "eV": {"r²SCAN": -0.67, "RPBE": -0.8, "PBEsol": -0.65}, "initial-state_part_in_r²SCAN_eV": 1.54, "final-state_part_in_r²SCAN_eV": -2.21}], "in_r²SCAN": {"bader_charge_without_and_with_the_hole_e": [-0.04, -1.12], "species'_gain_of_bader_electrons_with_the_hole": 0.5, "range_of_the_like_atoms'_initial-state_shifts_from_this_one_eV": [-0.05, 0.23], "correction_for_the_hole's_images_already_included_eV": -0.04}}, {"line": "Ru 3d5/2", "atom": "Ru8", "which_is": "surface Ru bonded to H and 9 Ru, and to Si of the species", "atoms_like_it_with_itself": 2, "bond_lengths_ang": {"H": [1.81], "Ru": "2.64 to 2.79", "species Si": [2.35]}, "height_over_the_clean_face's_outermost_heavy_atom_ang": 0.1, "binding_energy_eV": {"r²SCAN": 279.61, "RPBE": 279.62, "PBEsol": 279.61}, "shifts": [{"from": "the substrate's own line", "eV": {"r²SCAN": -0.38, "RPBE": -0.37, "PBEsol": -0.39}, "initial-state_part_in_r²SCAN_eV": -0.41, "final-state_part_in_r²SCAN_eV": 0.03}], "in_r²SCAN": {"bader_charge_without_and_with_the_hole_e": [-0.25, -0.52], "range_of_the_like_atoms'_initial-state_shifts_from_this_one_eV": [0.0, 0.11], "correction_for_the_hole's_images_already_included_eV": 0.0}}, {"line": "Ru 3d5/2", "atom": "Ru9", "which_is": "surface Ru bonded to H and 9 Ru", "atoms_like_it_with_itself": 2, "bond_lengths_ang": {"H": [1.93], "Ru": "2.57 to 2.74"}, "height_over_the_clean_face's_outermost_heavy_atom_ang": 0.0, "binding_energy_eV": {"r²SCAN": 279.67, "RPBE": 279.67, "PBEsol": 279.68}, "shifts": [{"from": "the substrate's own line", "eV": {"r²SCAN": -0.33, "RPBE": -0.33, "PBEsol": -0.31}, "initial-state_part_in_r²SCAN_eV": -0.25, "final-state_part_in_r²SCAN_eV": -0.08}], "in_r²SCAN": {"bader_charge_without_and_with_the_hole_e": [0.01, -0.27], "correction_for_the_hole's_images_already_included_eV": 0.0}}, {"line": "Ru 3d5/2", "atom": "Ru10", "which_is": "surface Ru bonded to 9 Ru, and to N of the species", "atoms_like_it_with_itself": 1, "bond_lengths_ang": {"Ru": "2.61 to 2.78", "species N": [2.25]}, "height_over_the_clean_face's_outermost_heavy_atom_ang": 0.1, "binding_energy_eV": {"r²SCAN": 279.81, "RPBE": 279.81, "PBEsol": 279.83}, "shifts": [{"from": "the substrate's own line", "eV": {"r²SCAN": -0.19, "RPBE": -0.18, "PBEsol": -0.16}, "initial-state_part_in_r²SCAN_eV": -0.14, "final-state_part_in_r²SCAN_eV": -0.05}], "in_r²SCAN": {"bader_charge_without_and_with_the_hole_e": [0.11, -0.18], "correction_for_the_hole's_images_already_included_eV": 0.0}}], "agreement_of_the_functionals": {"shifts_whose_sign_they_agree_on": 9, "shifts_whose_sign_they_disagree_on": 0, "other_shifts_within_0.1_eV_of_zero_in_one_or_more": 1, "their_mean_span": "0.13 eV, or 30% of the shifts' mean size"}, "clean_face's_top_atoms'_binding_energies_in_r²SCAN_eV": ["Ru bonded to 9 Ru, 0.0 Å deep: 279.65", "Ru bonded to 12 Ru, 2.0 Å deep: 280.16"], "structure": {"about": "In Å, with z along the outward normal. The atoms with lines are numbered, and the rest of the species and the slab's nearest atoms follow.", "cell_ang": [[13.485, 0.0, 0.0], [-6.743, 11.678, 0.0], [0.0, 0.0, 23.0]], "atoms": ["Si1 0.00 0.00 0.00", "N2 -1.55 -0.88 0.36", "C3 0.69 1.62 2.31", "C4 -1.74 -2.01 1.34", "N5 0.84 0.43 1.44", "C6 -0.76 2.09 2.29", "C7 -0.55 -2.95 1.34", "Ru8 -0.38 1.35 -1.88", "Ru9 1.00 3.68 -1.94", "Ru10 -1.74 -1.03 -1.88", "H 1.12 -1.38 -0.23", "C 1.10 1.24 3.73", "C 1.60 2.75 1.81", "H 1.02 2.10 4.40", "H 0.46 0.44 4.12", "H 2.13 0.88 3.75", "H 1.32 3.06 0.80", "H 1.53 3.62 2.46", "H 2.64 2.42 1.78", "H -0.87 2.99 2.90", "H -1.44 1.33 2.69", "H -1.09 2.35 1.28", "H 1.82 0.16 1.40", "C -1.89 -1.40 2.74", "C -3.01 -2.77 1.00", "H -0.39 -3.40 0.34", "H 0.37 -2.46 1.64", "H -0.75 -3.79 2.01", "H -0.99 -0.84 3.00", "H -2.75 -0.72 2.78", "H -2.05 -2.19 3.48", "H -2.83 -3.44 0.13", "H -3.85 -2.11 0.79", "H -3.29 -3.45 1.81", "H -2.29 -0.21 0.52", "Ru 1.04 -1.05 -1.88", "H -0.39 2.86 -0.88", "Ru -3.08 -3.37 -1.94", "Ru -0.35 -3.40 -1.96", "Ru 2.33 4.44 -4.00", "Ru -0.37 4.43 -4.01", "Ru -3.06 -0.24 -3.99", "Ru 0.99 2.10 -4.02", "Ru -1.71 -2.57 -3.99", "Ru -1.72 2.10 -4.02", "Ru -0.37 -0.23 -4.01", "Ru 2.32 5.98 -1.95", "Ru 3.68 3.65 -1.95", "Ru -1.74 3.67 -1.94", "Ru -0.36 6.00 -1.95", "Ru -4.44 -1.00 -1.96", "Ru -3.10 1.34 -1.96", "Ru 2.37 1.33 -1.95", "Ru 2.35 -3.38 -1.95", "Ru 3.71 -1.02 -1.95", "Ru -1.71 -5.71 -1.95", "Ru 0.99 -5.69 -1.95", "Ru 0.97 8.32 -1.95"]}, "run_times": ["the ground state of a slab in VASP, in PBEsol and then RPBE and then r²SCAN (133 atoms): 4,981 s on 16 vCPUs (AMD EPYC).", "a core hole of a slab in VASP, in PBEsol and then RPBE and then r²SCAN, 10 runs (133 atoms): 3,728 to 6,214 s each on 16 vCPUs (AMD EPYC, Intel Xeon)."]}